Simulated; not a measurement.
{"material": "amorphous SiO₂/largely crystalline HfO₂ with an oxide layer of 50% In and 50% Li, at 3.6×10¹⁴ cations/cm²", "family": "thinner and thicker dipole layers between amorphous silica and largely crystalline hafnia", "design": {"dopant": "Li", "codopant": "In", "share": 50, "cations": 4}, "added_cations_1e14_per_cm2": {"In": 1.81, "Li": 1.81}, "method": "Learned potentials made this structure. NEP89 quenched the two films, and PET-MAD relaxed them, and then, with every mass set to 25 u, melted the middle of the stack at 5000 K, held it at 3200 K for 4.5 ps, cooled it to 1400 K in 9 ps and then to 100 K, and relaxed it. r²SCAN at 500 eV (PAW, Γ point, dipole correction) then relaxed it for up to 12 steps, towards 0.12 eV/Å. Atoms tagged 0 stayed where the potentials put them, and those tagged 2 moved as one body. The undoped stacks' and crystalline oxides' values were calculated beforehand in the DFT code, with the same PAW files. A threshold shift is the vacuum step of a blank, which is the same stack with a layer of HfO₂, less this stack's. The blank's layer has as many cations as this one. What HSE06 adds to the blank is taken from a blank with eight. No cell was tested for whether bonds still join the silica to the hafnia.", "check_against_measurements": "At this dose the method failed its check. With La, Al and Y, mean shifts from the blank were 0.165 V off, where predicting no shift gives 0.166, though the three came out in the measured order. From the stack with no layer, which wasn't the check's zero, they were 0.05 V off. The measured values were interpolated or scaled from other doses, and the other elements and quantities are unchecked at this one. No measured shift was compared for In. No measured shift was compared for Li.", "limits": "There is no silicon channel, gate metal or fixed charge, and the layer was put at the interface by hand. The potentials have no explicit long-range electrostatics. PET-MAD's energies favour large dipoles more than r²SCAN's do, so it probably exaggerates differences between layers. The slab's free faces can set its gap. The melt's height is fixed by an assumed volume for each oxide, which the added thickness mostly repeats.", "note": "This is one small glass. Its step scatters from glass to glass by 0.6 to 1.2 V, depending on the layer, so only the mean of many is a prediction. A state's shares are as the DFT code divides it among the atoms, and another division would give other shares.", "zero_of_the_shifts": "The blank only adds HfO₂ to HfO₂, which should shift nothing, yet its vacuum step lies 0.21 ± 0.05 V from that of the stack with no layer, for an unknown cause. So the zero of these shifts is unsure by about that much, and those from the blank were mostly more negative than the measured ones.", "threshold_shift_of_all_cells_V": {"mean": -0.477, "standard_error": 0.083, "cells": 128, "mean_from_the_stack_with_no_layer": -0.264}, "r2SCAN": {"vacuum_step_hafnia_less_silica_eV": -0.003, "slab_gap_eV": 3.454, "highest_filled_state_shares": {"Si": 0.0, "O": 0.96, "Hf": 0.04, "Li": 0.0, "In": 0.0}, "lowest_empty_state_shares": {"Si": 0.02, "O": 0.53, "Hf": 0.14, "Li": 0.0, "In": 0.31}, "threshold_shift_V": -1.818, "largest_force_left_eV_per_angstrom": 0.117, "dopants": {"In": {"effective_coordination_number": 4.47, "oxygen_bond_angstrom": 2.143, "share_of_its_oxygens_on_Si": 0.1, "share_of_its_oxygens_on_Hf": 0.9}, "Li": {"effective_coordination_number": 2.89, "oxygen_bond_angstrom": 2.021, "share_of_its_oxygens_on_Si": 0.67, "share_of_its_oxygens_on_Hf": 0.33}}, "Si_O_Si_bridges": 44, "oxygens_on_one_Si": 8, "O_O_bonds": 0}, "structure_from_the_learned_potentials": {"cell_angstrom": [10.5, 10.5, 27.0], "elements": "Si Si Si O O O O O Si O O O O O O O O O Si O Si O O O Si O O O O O Si O Si O O Si Si O Si Si Si O O O Si O O O Si O O Si O Si Si O O O O O O O O Si O O O Si Si O Si Si Hf O O Hf Hf O Hf O O O O O O Hf O Hf O Hf Hf O O Hf Hf O O O O Hf O O Hf O O O O Hf Hf Hf O Hf O O O O O Hf O O O O O Hf O Hf Hf O Hf O O O Hf O Hf O O O O O Hf O O O Li In O O In O Li O", "tags": "10100011001001011011010010101011010110001111011001101101000110010101100012212221222112122222121212221112112111221111212111212122111122222121112111111111", "positions_angstrom": [[5.485, 9.463, 10.477], [5.356, 6.507, 5.74], [5.577, 1.468, 9.049], [4.18, 5.397, 5.579], [1.628, 4.806, 5.508], [1.114, 8.47, 7.674], [5.092, 2.253, 10.371], [5.338, 3.923, 12.294], [8.049, 5.33, 5.952], [6.78, 2.412, 8.405], [1.717, 0.429, 9.939], [6.089, 2.103, 5.888], [2.906, 4.525, 7.803], [5.441, 1.379, 12.965], [0.042, 10.028, 5.876], [8.277, 5.321, 12.177], [3.672, 6.028, 12.741], [6.75, 5.894, 5.147], [3.074, 5.558, 9.053], [6.169, 9.149, 11.87], [1.043, 8.726, 6.082], [5.465, 8.071, 9.65], [2.514, 9.02, 5.523], [9.442, 9.755, 8.208], [0.625, 1.515, 9.427], [4.476, 9.098, 7.426], [4.029, 10.103, 10.691], [7.927, 3.803, 6.46], [2.13, 8.636, 11.558], [8.487, 1.21, 6.657], [9.569, 5.48, 11.293], [9.677, 1.543, 10.255], [0.017, 8.71, 8.832], [2.73, 3.79, 11.761], [3.513, 2.834, 5.866], [2.507, 10.2, 11.201], [8.848, 1.359, 11.674], [0.571, 7.324, 5.422], [4.574, 1.642, 6.239], [4.758, 7.742, 8.26], [5.829, 2.411, 11.827], [1.288, 2.949, 9.675], [6.238, 0.071, 9.528], [7.474, 2.327, 11.458], [0.358, 5.767, 5.861], [2.265, 0.609, 12.513], [0.076, 9.13, 10.4], [5.62, 6.753, 7.323], [9.351, 6.058, 8.386], [1.722, 5.452, 9.944], [9.073, 5.093, 9.694], [4.083, 9.208, 5.845], [4.245, 5.206, 10.164], [1.464, 4.077, 10.795], [9.804, 0.37, 7.079], [9.618, 7.422, 9.082], [4.896, 7.964, 5.121], [0.142, 5.61, 7.481], [4.504, 1.344, 7.844], [8.423, 10.335, 11.903], [1.422, 4.754, 17.063], [0.369, 1.413, 7.784], [4.37, 0.25, 5.422], [4.028, 4.812, 11.767], [9.456, 5.36, 5.125], [0.143, 8.908, 13.192], [3.315, 7.041, 8.427], [0.522, 8.316, 11.752], [7.514, 9.301, 12.786], [8.207, 6.273, 7.272], [3.06, 4.377, 6.18], [7.349, 2.369, 6.869], [5.336, 0.15, 14.627], [9.93, 5.217, 21.823], [6.433, 8.024, 21.878], [7.467, 2.513, 16.976], [1.183, 9.175, 21.447], [9.932, 10.467, 21.824], [8.18, 3.925, 21.452], [4.142, 3.597, 17.181], [1.182, 7.706, 20.057], [1.18, 5.181, 19.865], [2.93, 5.218, 21.818], [9.365, 3.612, 16.918], [3.544, 1.217, 15.29], [2.932, 1.342, 20.348], [8.522, 1.477, 15.626], [8.184, 9.174, 21.452], [6.428, 2.775, 21.879], [6.431, 1.338, 20.354], [1.181, 3.926, 21.447], [8.179, 2.454, 20.065], [0.862, 2.554, 15.327], [2.932, 6.592, 20.349], [9.372, 2.848, 14.667], [4.69, 10.431, 19.866], [10.035, 6.346, 18.272], [2.932, 8.028, 21.874], [4.687, 5.182, 19.867], [4.682, 3.925, 21.449], [1.896, 7.096, 15.416], [6.284, 6.834, 18.252], [1.092, 10.168, 17.719], [8.182, 7.704, 20.063], [7.85, 4.085, 14.567], [2.74, 8.979, 17.903], [8.181, 5.178, 19.868], [4.606, 8.465, 17.826], [1.374, 6.699, 17.41], [4.877, 5.326, 17.715], [4.684, 7.706, 20.06], [9.929, 1.339, 20.351], [5.919, 2.033, 15.721], [6.729, 4.43, 17.216], [8.108, 7.853, 13.036], [1.047, 10.236, 15.598], [8.181, 10.429, 19.869], [3.934, 7.122, 14.447], [6.431, 5.216, 21.826], [7.109, 9.938, 14.207], [5.78, 6.179, 14.334], [0.169, 8.488, 17.168], [1.18, 10.431, 19.865], [1.845, 1.002, 14.406], [9.935, 8.027, 21.875], [4.444, 1.645, 17.203], [4.685, 9.175, 21.449], [1.179, 2.454, 20.057], [0.761, 2.978, 17.353], [5.128, 10.037, 16.731], [6.276, 1.584, 18.237], [4.242, 9.016, 14.174], [6.433, 6.589, 20.352], [4.682, 2.456, 20.059], [9.931, 6.59, 20.35], [6.432, 10.465, 21.827], [2.933, 10.468, 21.817], [9.695, 1.892, 12.94], [2.93, 2.778, 21.873], [3.179, 6.46, 18.32], [7.679, 6.116, 13.954], [2.52, 1.404, 17.951], [9.932, 2.777, 21.876], [10.29, 1.258, 18.126], [5.941, 3.66, 14.528], [0.015, 8.197, 15.085], [4.532, 7.01, 16.406], [10.458, 6.802, 11.582], [8.321, 5.755, 17.437], [8.909, 6.678, 15.491], [7.991, 3.368, 9.819], [0.102, 4.257, 11.638]]}, "structure_after_r2SCAN": {"cell_angstrom": [10.5, 10.5, 27.0], "elements": "Si Si Si O O O O O Si O O O O O O O O O Si O Si O O O Si O O O O O Si O Si O O Si Si O Si Si Si O O O Si O O O Si O O Si O Si Si O O O O O O O O Si O O O Si Si O Si Si Hf O O Hf Hf O Hf O O O O O O Hf O Hf O Hf Hf O O Hf Hf O O O O Hf O O Hf O O O O Hf Hf Hf O Hf O O O O O Hf O O O O O Hf O Hf Hf O Hf O O O Hf O Hf O O O O O Hf O O O Li In O O In O Li O", "tags": "10100011001001011011010010101011010110001111011001101101000110010101100012212221222112122222121212221112112111221111212111212122111122222121112111111111", "positions_angstrom": [[5.537, 9.472, 10.416], [5.356, 6.507, 5.74], [5.591, 1.457, 9.035], [4.18, 5.397, 5.579], [1.628, 4.806, 5.508], [1.114, 8.47, 7.674], [5.129, 2.265, 10.342], [5.426, 3.976, 12.228], [8.049, 5.33, 5.952], [6.78, 2.412, 8.405], [1.748, 0.377, 9.811], [6.089, 2.103, 5.888], [2.906, 4.525, 7.803], [5.573, 1.409, 12.859], [0.042, 10.028, 5.876], [8.313, 5.365, 12.059], [3.728, 6.102, 12.601], [6.75, 5.894, 5.147], [3.098, 5.554, 9.043], [6.226, 9.214, 11.811], [1.043, 8.726, 6.082], [5.503, 8.055, 9.631], [2.514, 9.02, 5.523], [9.442, 9.755, 8.208], [0.678, 1.52, 9.4], [4.476, 9.098, 7.426], [4.077, 10.116, 10.571], [7.927, 3.803, 6.46], [2.188, 8.649, 11.467], [8.487, 1.21, 6.657], [9.655, 5.495, 11.258], [9.728, 1.582, 10.196], [0.017, 8.71, 8.832], [2.811, 3.808, 11.767], [3.513, 2.834, 5.866], [2.561, 10.212, 11.094], [8.925, 1.433, 11.628], [0.571, 7.324, 5.422], [4.574, 1.642, 6.239], [4.758, 7.742, 8.26], [5.924, 2.471, 11.755], [1.381, 2.922, 9.707], [6.289, 0.064, 9.454], [7.563, 2.411, 11.386], [0.358, 5.767, 5.861], [2.322, 0.684, 12.344], [0.085, 9.143, 10.378], [5.62, 6.753, 7.323], [9.351, 6.058, 8.386], [1.764, 5.439, 9.948], [9.172, 5.058, 9.666], [4.083, 9.208, 5.845], [4.304, 5.182, 10.093], [1.533, 4.07, 10.812], [9.804, 0.37, 7.079], [9.604, 7.426, 9.079], [4.896, 7.964, 5.121], [0.142, 5.61, 7.481], [4.504, 1.344, 7.844], [8.47, 10.423, 11.845], [1.519, 4.934, 16.8], [0.369, 1.413, 7.784], [4.37, 0.25, 5.422], [4.104, 4.841, 11.709], [9.456, 5.36, 5.125], [0.196, 9.017, 13.083], [3.315, 7.041, 8.427], [0.584, 8.336, 11.7], [7.591, 9.353, 12.7], [8.207, 6.273, 7.272], [3.06, 4.377, 6.18], [7.349, 2.369, 6.869], [5.435, 0.202, 14.507], [10.019, 5.353, 21.571], [6.522, 8.16, 21.627], [7.598, 2.626, 16.796], [1.272, 9.311, 21.196], [10.021, 10.603, 21.572], [8.27, 4.06, 21.2], [4.227, 3.763, 16.89], [1.271, 7.841, 19.805], [1.269, 5.317, 19.613], [3.019, 5.353, 21.567], [9.484, 3.768, 16.736], [3.66, 1.351, 15.088], [3.021, 1.478, 20.097], [8.661, 1.616, 15.432], [8.273, 9.31, 21.2], [6.518, 2.91, 21.628], [6.52, 1.474, 20.102], [1.27, 4.061, 21.195], [8.268, 2.59, 19.814], [0.995, 2.71, 15.191], [3.021, 6.727, 20.097], [9.513, 3.018, 14.538], [4.779, 10.566, 19.614], [10.123, 6.489, 18.033], [3.022, 8.163, 21.622], [4.776, 5.318, 19.615], [4.771, 4.061, 21.198], [1.952, 7.263, 15.212], [6.371, 6.959, 18.003], [1.175, 10.333, 17.486], [8.271, 7.84, 19.811], [7.937, 4.2, 14.438], [2.816, 9.133, 17.69], [8.27, 5.314, 19.617], [4.677, 8.609, 17.634], [1.452, 6.856, 17.202], [4.957, 5.476, 17.464], [4.773, 7.842, 19.809], [10.018, 1.475, 20.1], [6.045, 2.144, 15.54], [6.807, 4.527, 17.029], [8.213, 7.904, 12.838], [1.186, 10.39, 15.394], [8.27, 10.565, 19.618], [3.949, 7.263, 14.273], [6.52, 5.351, 21.574], [7.206, 9.922, 14.154], [5.826, 6.292, 14.17], [0.23, 8.661, 16.982], [1.269, 10.566, 19.613], [1.949, 1.18, 14.23], [10.024, 8.163, 21.623], [4.55, 1.817, 16.987], [4.774, 9.311, 21.198], [1.268, 2.59, 19.806], [0.909, 3.161, 17.215], [5.199, 10.186, 16.554], [6.367, 1.705, 18.018], [4.297, 9.137, 13.976], [6.522, 6.725, 20.101], [4.771, 2.592, 19.808], [10.02, 6.726, 20.099], [6.521, 10.601, 21.576], [3.022, 10.604, 21.566], [9.824, 1.969, 12.845], [3.019, 2.913, 21.621], [3.266, 6.606, 18.08], [7.716, 6.205, 13.817], [2.61, 1.589, 17.729], [10.021, 2.913, 21.625], [10.365, 1.421, 17.894], [6.022, 3.774, 14.433], [0.015, 8.328, 14.949], [4.597, 7.182, 16.187], [10.558, 6.807, 11.557], [8.401, 5.862, 17.238], [8.948, 6.803, 15.323], [8.085, 3.378, 9.772], [0.175, 4.277, 11.657]]}, "run_times": ["melt and quench of 2 cells with the learned potential PET-MAD, 64 runs (152 atoms): 3,425 to 6,943 s each on 4 vCPUs (AMD EPYC, Intel Xeon).", "r²SCAN relaxation, 128 runs (152 atoms): 103 to 882 s each on 16 vCPUs (AMD EPYC, Intel Xeon).", "HSE06 single point, 4 runs (152 atoms): 341 to 690 s each on 16 vCPUs (AMD EPYC, Intel Xeon)."]}